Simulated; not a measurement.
{"formula": "BaTiSi3O9", "space_group": "P-6c2", "property": "Pockels effect", "method": {"name": "r²SCAN perturbation theory for χ⁽²⁾, the Raman tensors, the Born charges and the vibrations at Γ, in a clamped cell at 0 K and at low optical frequency", "program": "The DFT code, with our own scripts for combining those by Veithen, Gonze and Ghosez's formula", "known_error": "In our tests on ten bulk crystals with gaps over 1.5 eV in r²SCAN, a main entry was typically 16% from the measured one and 0.6 to 1.3 times it, but three or four times off against films of AlN and GaN, and other entries were rougher."}, "notes": ["r is in Voigt's notation, with x along a and z along c. Symmetry gives the entries that aren't listed, and all change sign in the inverted crystal.", "Each largest value is over all polarisations of the light and directions of the field. The field's sense, which isn't given, is the one that makes r positive, and its parts' signs follow that.", "A field E changes the refractive index n by −n³rE/2.", "The remaining notes are on the crystal's structure and ground state.", "In a wide-gap oxide of Ti, V, Nb, Ta, Mo or W, the gap in r²SCAN is typically 0 to 15% below the measured edge of absorption, by our tests."], "values": {"largest_r_pm_per_V": 2.07, "largest_n3r_pm_per_V": 11.2, "largest_n3r_over_the_permittivity_along_the_field_pm_per_V": 1.11, "of_the_largest_r": {"light_polarised": "along a", "field": "at θ = 90° from z and φ = 90° from x", "electrons_part_pm_per_V": 0.42, "ions_part_pm_per_V": 1.64, "clamped_permittivity_along_the_field": 10.1, "vibrations_that_give_most": [{"frequency_cm-1": 110, "part_pm_per_V": 0.77, "kinetic_energy": "66% on Ba, 20% on O and 11% on Si"}, {"frequency_cm-1": 372, "part_pm_per_V": 0.43, "kinetic_energy": "85% on O and 14% on Si"}]}, "r_pm_per_V": {"r22": -2.07}, "electrons_parts_pm_per_V": {"r22": -0.42}, "ions_parts_pm_per_V": {"r22": -1.64}, "refractive_indices_for_light_polarised": {"across c": 1.755, "along c": 1.801}}, "measured": ["The measured refractive index is 1.802, for visible light polarised along c (quoted by Fleischer et al., U.S. Geological Survey Bulletin 1627, 1984).", "The measured refractive index is 1.756, for visible light polarised in the basal plane (quoted by Fleischer et al., U.S. Geological Survey Bulletin 1627, 1984).", "An index that is measured with visible or near-infrared light lies above its long-wavelength limit, and the more so the nearer the light is to the gap.", "Measured: refractive index 1.76 (benitoite, at 589 nm, in the basal plane).", "Measured: refractive index 1.8 (benitoite, at 589 nm, along c).", "Measured: refractive index 1.757 (benitoite, single crystal, at 589 nm, in the basal plane).", "Measured: refractive index 1.804 (benitoite, single crystal, at 589 nm, along c)."], "structure": {"cell": {"a": 6.653, "c": 9.797}, "sites": [["Ba", "2a", 0, 0, 0], ["Ti", "2c", "1/3", "2/3", 0], ["Si", "6k", 0.448, 0.0443, 0.25], ["O", "6k", 0.4123, 0.2722, 0.25], ["O", "12l", 0.0969, 0.4211, 0.1131]], "relaxed_in": "r²SCAN", "starting_structure": "a measured one from the Crystallography Open Database"}, "ground_state": {"method": "r²SCAN", "program": "dft", "energy_above_hull_meV_per_atom": 0, "magnetic_order": "none"}, "notes_on_the_results": {"notes": ["The electrons' response keeps r²SCAN's own gap, which is about 3.7 eV on its k-mesh, though a mesh can miss the band edges. The cell is clamped, as above its acoustic resonances, so the part that a piezoelectric strain adds is left out.", "The product n³r is largest for about the same light and field as r.", "The ratio of n³r to the clamped permittivity along the field is largest for about the same light and field as r."]}, "run_times": {"this_property": ["r²SCAN DFPT Raman tensors and χ⁽²⁾ with their ground state (28 atoms, 18 k-points, further k-points of its own for the field's response): 77 s on 16 vCPUs (AMD EPYC).", "r²SCAN DFPT Γ-point phonons, permittivity and Born charges with their ground state (28 atoms, 48 k-points, further k-points of its own for the field's response): 1.9 min on 16 vCPUs (AMD EPYC).", "Together these used 51 vCPU-minutes."]}}